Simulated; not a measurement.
{"formula": "HgO", "space_group": "Pnma", "property": "electronic permittivity and Born charges", "method": {"name": "HSE06 perturbation theory, with the ions held, on the structure from r²SCAN+rVV10", "program": "dft", "known_error": "In our tests of HSE06 on 19 crystals without moments, the electronic permittivity was typically 2% from the measured one, and at worst 35% too low."}, "notes": ["The indices and the reflectance, at normal incidence, hold well below the gap and above the vibrations, and the polarisability is by Clausius and Mossotti's relation. A single permittivity is a mean over directions, and the single index and the reflectance follow from the mean electronic permittivity. The principal indices are listed lowest first, and the birefringence is their spread.", "Tensors have x along a and y in the plane of a and b, and a Born tensor is that of the atom at its site's listed position, with a row for each direction of the field.", "The structure's stability wasn't tested in HSE06.", "The values leave out spin–orbit coupling.", "The remaining notes are on the crystal's structure and ground state.", "The gap in r²SCAN+rVV10 is typically 20 to 30% too narrow, by our tests."], "caution": "Some of these results are doubtful; see the notes after them.", "structure": {"cell": {"a": 6.642, "b": 5.483, "c": 3.519}, "sites": [["Hg", "4c", 0.1143, 0.25, 0.2491], ["O", "4c", 0.3634, 0.25, 0.5858]], "relaxed_in": "r²SCAN+rVV10", "starting_structure": "a measured one from the Crystallography Open Database"}, "values": {"electronic_permittivity": 5.15, "refractive_index": 2.27, "principal_refractive_indices": [2.087, 2.211, 2.493], "birefringence": 0.405, "reflectance_below_the_gap": 0.151, "electronic_polarisability_Å3_per_formula_unit": 4.44, "electronic_permittivity_tensor": [[6.21, 0, 0], [0, 4.36, 0], [0, 0, 4.89]], "born_charges_e": [{"site": "Hg", "mean": 2.02, "tensor": [[2.66, 0, 0.85], [0, 1.66, 0], [0.38, 0, 1.74]]}, {"site": "O", "mean": -2.02, "tensor": [[-2.66, 0, 0.03], [0, -1.66, 0], [-0.09, 0, -1.74]]}]}, "measured": ["Measured: refractive index 2.37 (yellow).", "Measured: refractive index 2.5 (montroydite, at 589 nm).", "Measured: size of the birefringence 0.28 (montroydite, at 671 nm, greatest minus least index, Li light)."], "ground_state": {"method": "r²SCAN+rVV10", "program": "dft", "energy_above_hull_meV_per_atom": 0, "magnetic_order": "none"}, "notes_on_the_results": {"notes": ["Where the gap without exact exchange is narrow or closed, as it is here, HSE06's electronic permittivity can be far off."]}, "run_times": {"this_property": ["HSE06 single point (8 atoms, 32 k-points): 10 s on 16 vCPUs (AMD EPYC).", "HSE06 DFPT permittivity and Born charges with their ground state, 2 runs (8 atoms): 2.1 min (32 k-points) and 11 min (160 k-points) on 16 vCPUs.", "Together these used 3.6 vCPU-hours."]}}